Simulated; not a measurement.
{"formula": "Ta7Co6", "space_group": "R-3m", "property": "orbital make-up of the electronic states", "method": {"name": "r²SCAN, with Löwdin's projections of the states", "program": "our DFT code", "known_error": "In our tests on 61 crystals, our DFT code and VASP agreed within 0.05 eV on a centre and 1 point on a share nine times in ten, but another choice of orbitals often changes a share by 10 to 60% of itself, and typically moves a centre by 0.1 eV, or by 0.3 for an early metal's d and 0.7 for a metal's p."}, "notes": ["Our DFT code projects the states on free atoms' orbitals, made orthogonal by Löwdin's method, and our own script averages over energy, so counts and shares are approximate.", "A shell's centre is the mean energy of the middle 80% of its filled states, over all its element's atoms, and its marks are the means around their 10% and 90% points. Its count includes its share of the bonds, so a formally empty shell has one too.", "Energies are from the Fermi level, and states are counted down to −12 eV, or −17 for Ta 5d. A shell may have gaps between its marks, so its centre is a mean and needn't be a level. Weight in a distant band can pull a mark far out, and the centre too.", "Densities of states are of both spins, and are converged to about 5%, except beside narrow peaks and in dips. Those at the Fermi level are averaged over about 0.1 eV, so beside a steep edge they take in its tail.", "The rest of the states lies in shells that aren't named, such as most elements' outer s, or in no orbital, as between the atoms. Most metals' empty p shells aren't projected on, so their neighbours' counts and shares take in part of that weight.", "These states are calculated without spin–orbit coupling, which would split Ta 5d.", "The remaining notes are on the crystal's structure and ground state.", "r²SCAN puts the magnetic metals Cr, Fe and Co too low in energy beside many of their compounds, so one that has been made can seem unstable, most of all where that element is among its competing phases."], "caution": "The crystal's structure or ground state is in some doubt; see the notes after the results.", "structure": {"cell": {"a": 4.94, "c": 26.122}, "sites": [["Ta", "3a", 0, 0, 0], ["Ta", "6c", 0, 0, 0.1658], ["Ta", "6c", 0, 0, 0.346], ["Ta", "6c", 0, 0, 0.4501], ["Co", "18h", 0.1627, 0.8373, 0.7449]], "relaxed_in": "r²SCAN", "starting_structure": "a calculated one from the Materials Project"}, "values": {"filled_shells": {"Ta 5d": {"electrons_per_atom": 4.1, "centre_eV": -2.51, "lower_mark_eV": -4.8, "upper_mark_eV": -0.5}, "Co 3d": {"electrons_per_atom": 7.8, "centre_eV": -2.19, "lower_mark_eV": -3.9, "upper_mark_eV": -0.7}}, "states_at_the_fermi_level_per_eV_per_atom": 0.94, "mean_states_per_eV_per_atom_in_ranges_from_the_fermi_level": {"−1.5 to 0 eV": 1.21, "−0.3 to 0 eV": 0.95, "0 to 0.3 eV": 0.9, "0 to 1.5 eV": 0.85}, "shares_at_the_fermi_level_percent": {"Ta 5d": 45, "Co 3d": 44, "the rest": 11}, "states_at_the_fermi_level_per_eV_per_atom_of_its_element": {"Ta 5d": 0.8, "Co 3d": 0.89}}, "ground_state": {"method": "r²SCAN", "program": "our DFT code", "energy_above_hull_meV_per_atom": 51, "magnetic_order": "ferrimagnetic", "kind_of_order_is_decided_in_this_method": false}, "notes_on_the_results": {"notes": ["Within 1.5 eV of the Fermi level the density of states, per eV and atom and averaged over about 0.1 eV, is highest (1.45) at −1.10 eV. Within 1.5 eV of the Fermi level it is lowest (0.74) at +0.90 eV.", "The remaining notes are on the crystal's structure and ground state.", "The magnetic order is undecided, since the lowest states are too close to rank with confidence. DFT often gives a metal weak moments that the real one lacks, so this one's may not be real.", "In its magnetic order, a distortion strains the crystal by up to 0.6%, which is averaged out in the structure that is given."]}, "run_times": {"this_property": ["Our DFT code, r²SCAN single point with density of states (13 atoms, 9×9×9 k-mesh, 16×16×16 k-mesh for the density of states, spin-polarised): 4.2 min on 16 vCPUs (AMD EPYC)."]}}